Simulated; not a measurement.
{"formula": "Sr2MgAu4Zn3", "space_group": "P-4m2", "property": "electric field gradients and quadrupole couplings", "method": {"name": "r²SCAN", "program": "dft", "known_error": "These runs use's own PAW data, which differ from the ground state's."}, "notes": ["The gradients are for atoms at rest. Vzz is the tensor's principal value of largest size. A coupling is the size of eQVzz/h, for the isotope's tabulated quadrupole moment Q (Stone, IAEA, INDC(NDS)-0833, 2021). A site's number counts its element's sites in the structure's order.", "Spin–orbit coupling is left out, which can move the gradients at and beside Au. In our tests it moved some heavy elements' by next to nothing, and Bi's in Bi₂Se₃ by over half."], "caution": "Some of these results are doubtful; see the notes after them.", "structure": {"cell": {"a": 4.517, "c": 10.703}, "sites": [["Sr", "2g", 0, 0.5, 0.2641], ["Mg", "1a", 0, 0, 0], ["Au", "1c", 0.5, 0.5, 0.5], ["Au", "1d", 0, 0, 0.5], ["Au", "2g", 0, 0.5, 0.8619], ["Zn", "1b", 0.5, 0.5, 0], ["Zn", "2g", 0, 0.5, 0.622]], "relaxed_in": "r²SCAN", "starting_structure": "a calculated one from the Alexandria database"}, "values": {"sites": {"Sr": {"Vzz_1e21_V_per_m2": 1.38, "asymmetry": 0.07, "isotope": "87Sr", "quadrupole_coupling_size_MHz": 10.2, "highest_NQR_line_MHz": 1.7}, "Mg": {"Vzz_1e21_V_per_m2": 0.23, "asymmetry": 0.0, "isotope": "25Mg", "quadrupole_coupling_size_MHz": 1.12, "highest_NQR_line_MHz": 0.336}, "Au1": {"Vzz_1e21_V_per_m2": 13.9, "asymmetry": 0.0, "Vzz_axis": "along c", "isotope": "197Au", "quadrupole_coupling_size_MHz": 184, "highest_NQR_line_MHz": 92.0}, "Au2": {"Vzz_1e21_V_per_m2": 14.4, "asymmetry": 0.0, "Vzz_axis": "along c", "isotope": "197Au", "quadrupole_coupling_size_MHz": 191, "highest_NQR_line_MHz": 95.3}, "Au3": {"Vzz_1e21_V_per_m2": -12.1, "asymmetry": 0.78, "Vzz_axis": "along c (towards a neighbouring Zn)", "isotope": "197Au", "quadrupole_coupling_size_MHz": 160, "highest_NQR_line_MHz": 87.7}, "Zn1": {"Vzz_1e21_V_per_m2": 1.13, "asymmetry": 0.0, "isotope": "67Zn", "quadrupole_coupling_size_MHz": 3.34, "highest_NQR_line_MHz": 1.0}, "Zn2": {"Vzz_1e21_V_per_m2": -2.4, "asymmetry": 0.02, "isotope": "67Zn", "quadrupole_coupling_size_MHz": 7.07, "highest_NQR_line_MHz": 2.12}}}, "ground_state": {"method": "r²SCAN", "program": "dft", "energy_above_hull_meV_per_atom": 21, "magnetic_order": "none"}, "notes_on_the_results": {"notes": ["By Löwdin's projections in the DFT code, Au1's d orbitals hold 9.76 electrons, and dxy + dx²−y² − (dxz + dyz)/2 − dz² is +0.01, with z along the axis of Vzz; Au2's d orbitals hold 9.76 electrons, and dxy + dx²−y² − (dxz + dyz)/2 − dz² is +0.01, with z along the axis of Vzz; Au3's d orbitals hold 9.78 electrons, and dxy + dx²−y² − (dxz + dyz)/2 − dz² is +0.01, with z along the axis of Vzz. These counts move charge from anions to cations, so they compare only between sites with like neighbours, and to about 0.03 electron. A positive imbalance makes Vzz more positive, but uneven p orbitals, which aren't counted, often outweigh it.", "The gradient at Au1, Au2 and Au3 is less sure than the known error says. Those of linear gold(I) were 11 to 38% too small, and those of square-planar gold(III) up to 1.9 mm/s off, most of all where the measured one is near zero.", "At Sr, Mg, Zn1 and Zn2, a coarser mesh of k-points may change the gradient by up to a quarter, or by 0.04 × 10²¹ V/m² where it is small."]}, "run_times": {"this_property": ["r²SCAN single point with electric field gradients (10 atoms, 1,800 k-points): 86 s on 4 vCPUs (Intel Xeon).", "r²SCAN single point with electric field gradients on a coarser k-mesh as a check (10 atoms, 800 k-points): 56 s on 4 vCPUs (Intel Xeon).", "r²SCAN single point (10 atoms, 384 k-points): 46 s on 4 vCPUs (AMD EPYC).", "Together these used 13 vCPU-minutes."]}}